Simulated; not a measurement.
{"formula": "TmOI", "space_group": "P4/nmm", "property": "band gap under pressure", "method": {"name": "r²SCAN+rVV10, from cells of slightly less and more volume with the shape and atoms relaxed, at 0 K", "program": "our DFT code", "known_error": "In our tests of r²SCAN on nine mostly stiff crystals without moments, the gap's dE/d ln V was on average 1.0 eV from the measured one and its dE/dP 7 meV per GPa, though a soft crystal's error per GPa can be many times that; none of those tests used our PAW files with 4f in the core."}, "notes": ["Its molecules, chains or layers are only weakly bound to one another, so the modulus, and any slope per GPa, is rough.", "With 4f held in the core, the band edges are those of the other electrons, and the real crystal may have a 4f level between them.", "The slopes leave out spin–orbit coupling, which can change them.", "The remaining notes are on the crystal's structure and ground state.", "Tm is calculated as trivalent, with its 4f electrons held in the core, so their moment and levels are left out. Its PAW file is pslibrary's, regenerated with an added f projector that was set by agreement with VASP.", "Tm's empty 4f level may really lie below the conduction band, and narrow the gap.", "The gap in r²SCAN+rVV10 is usually too narrow, unless a real 4f level lies inside it.", "With spin–orbit coupling a gap in r²SCAN+rVV10 is usually too narrow, so it needn't be nearer the real one than the gap without.", "The ground state's values with spin–orbit coupling are our DFT code's without it, plus the changes that VASP finds in r²SCAN, since our DFT code can't add it with our PAW files that hold 4f electrons in the core."], "caution": "Some of these results are doubtful; see the notes after them.", "values": {"gap_slope_with_pressure_meV_per_GPa": 3.4, "gap_slope_with_log_volume_eV": -0.1, "least_direct_gap_slope_with_log_volume_eV": 2.12, "hydrostatic_bulk_modulus_GPa": 29.6}, "structure": {"origin_choice": 2, "cell": {"a": 3.85, "c": 9.156}, "sites": [["Tm", "2c", 0.25, 0.25, 0.1155], ["O", "2a", 0.75, 0.25, 0], ["I", "2c", 0.25, 0.25, 0.6786]], "relaxed_in": "r²SCAN+rVV10", "starting_structure": "a measured one from the Crystallography Open Database"}, "ground_state": {"method": "r²SCAN+rVV10", "program": "our DFT code", "energy_above_hull_meV_per_atom": 0, "band_gap_eV": 3.72, "band_gap_with_spin_orbit_eV": 3.5, "magnetic_order_without_4f_moments": "none"}, "notes_on_the_results": {"notes": ["With 2% less and more volume (steps of 0.02 in ln V), and the shape and atoms relaxed, the pressure changes by +0.67 and −0.51 GPa, which is a bulk modulus of 29.6 GPa. Each 1% of volume changes a by 0.10% and c by 0.79%.", "The r²SCAN+rVV10 gap changes by +5 meV when squeezed and by +1 meV when stretched, so dE/d ln V is −0.10 eV and dE/dP is 3.4 meV per GPa. The two sides differ, so that slope is rough.", "The least direct gap changes by −45 meV when squeezed and by +39 meV when stretched, so its dE/d ln V is 2.12 eV and its dE/dP is −71.7 meV per GPa.", "A slope of under 1 eV in the volume is within the method's error, so even its sign is unsure.", "The remaining notes are on the crystal's structure and ground state.", "Learned potentials relaxed some other structures of this formula and put them higher, and DFT didn't calculate them, so one may still be lower.", "The ground state's band edges weren't searched for again with spin–orbit coupling, so its gap with that may be too wide."]}, "run_times": {"this_property": ["Our DFT code, r²SCAN+rVV10 relaxation in a fixed cell, 5 runs (6 atoms, 294 k-points): from 15 s (1 step) to 24 s (4 steps) on 4 vCPUs (AMD EPYC), summing to 1.7 min.", "Our DFT code, r²SCAN+rVV10 single point with band energies, 3 runs (6 atoms, 72 k-points, bands at 27 k-points): 7 to 8 s each on 4 vCPUs (AMD EPYC), summing to 23 s.", "Together these used 8.3 vCPU-minutes."]}}